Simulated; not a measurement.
{"material": "amorphous Hf₅₇La₄₃ oxide", "family": "amorphous high-κ oxides", "design": {"base": "Hf", "second": "La", "second_percent": 43, "third": null, "third_percent": 0, "fourth": null, "fourth_percent": 0, "nitrogen": 0}, "nominal_atomic_percent": {"Hf": 20.47, "La": 15.44, "O": 64.09}, "method": "One cell of this glass, which learned potentials quenched from the melt and DFT then relaxed. One cell's values scatter about the glass's. Springs kept the hot anions from pairing. So fast a quench leaves more disorder than a real glass has, and the composition may really crystallise or unmix. VASP then calculated the cells in r²SCAN+rVV10 at one k-point, without spin. A cell counts as relaxed if no force is over 0.15 eV/Å. A learned potential proposes how the ions follow a strain or a field, and directions in which it slides are pinned. That can leave one cell's modulus a fifth too high. The moduli are Voigt's averages, an upper bound. Neighbours are counted within 1.32 times the cation's usual distance to its three nearest anions, and their means are over the cations. The mean bond length averages each kind of bond's median. The formation energy is from the elements' crystals and molecules, whose runs had their own cutoff and k-meshes, with no correction. The electrons' responses are plain r²SCAN's. The spectrum is of independent electrons on a finer mesh, with the empty bands raised by HSE06's shift. Tauc's line is fitted where α is 30,000 to 200,000 per cm, and no gap is given where it ends well below the cells' lowest transitions. The index is at 633 nm, from ε∞ in a finite field, with that spectrum's dispersion.", "check_against_measurements": {"summary": "Against measurements on dense films and bulk glasses of oxides and oxynitrides, this method's mean error, and its root-mean-square error in a change, were: density 1% low and 5% (45 cases); Young's modulus 18% low and 21% (29 cases); index 1% high and 3% (34 cases); dielectric constant κ 3% low and 37% (76 cases); Tauc gap 13% low and 23% (31 cases, and 1 with no value). Over amorphous materials of all sorts, they were 1% high and 2% for 50 bond lengths, and 1% high and 13% for 53 coordination numbers. No formation energy or thermal conductivity was compared.", "properties": {"density": {"bar": "met", "least_change_taken_as_resolved": "12%"}, "Young's modulus": {"bar": "missed, with an error in a change of 21% (23% among films), against a bar of 11% and 64% for predicting no change", "least_change_taken_as_resolved": "26%"}, "refractive index": {"bar": "missed, with an error in a change of 4.1% among films, against a bar of 3.5% and 19% for predicting no change", "least_change_taken_as_resolved": "7%"}, "dielectric constant κ": {"bar": "missed, with an error in a change of 37% (45% among films), against a bar of 15% and 90% for predicting no change", "least_change_taken_as_resolved": "57%"}, "Tauc gap": {"bar": "missed, with an error in a change of 23%, against a bar of 9% and 39% for predicting no change", "least_change_taken_as_resolved": "26%"}, "mean bond length": {"bar": "missed, with an error in a change of 2.7% among films, against a bar of 2% and 22% for predicting no change", "least_change_taken_as_resolved": "4%"}, "mean coordination number": {"bar": "missed, with an error in a change of 13% (15% among films), against a bar of 10% and 69% for predicting no change", "least_change_taken_as_resolved": "17%"}}}, "known_limit": "In the comparison with measurements, five of nine films with much La or Zr had a calculated κ of 1.6 to 1.8 times the measured one, though two of LaLuO₃ had a third too little. So a rise in κ that comes from adding either may not be real.", "atoms_in_the_cell": {"Hf": 21, "La": 16, "O": 66}, "density_g_per_cm3": 8.124, "youngs_modulus_gpa": 108.646, "mean_coordination": 6.676, "mean_bond_length_angstrom": 2.302, "formation_energy_ev_per_atom": -3.763, "bulk_modulus_gpa": 106.508, "shear_modulus_gpa": 40.845, "failures": [], "structure_from_the_learned_potential": {"cubic_cell_side_angstrom": 11.325, "positions_angstrom": {"Hf": [[8.22, 2.875, 0.39], [9.742, 1.748, 3.326], [9.814, 5.174, 2.749], [0.052, 4.042, 5.778], [5.9, 1.356, 3.846], [3.228, 6.836, 1.989], [7.87, 7.739, 4.255], [10.823, 9.664, 9.471], [6.508, 7.086, 7.079], [11.092, 0.718, 7.047], [1.429, 3.541, 2.357], [2.955, 7.681, 10.072], [0.045, 8.608, 1.25], [8.173, 1.081, 9.208], [8.759, 7.089, 10.046], [6.54, 4.795, 2.323], [2.34, 1.289, 4.268], [4.092, 2.627, 0.696], [9.561, 4.047, 8.996], [1.207, 6.789, 4.362], [6.07, 8.058, 1.109]], "La": [[0.001, 9.998, 4.359], [2.416, 10.35, 7.922], [8.072, 10.761, 1.184], [10.337, 7.298, 6.947], [5.232, 2.191, 7.517], [0.5, 5.508, 11.008], [4.217, 9.184, 4.69], [3.631, 10.65, 1.117], [7.726, 4.072, 5.839], [5.796, 5.25, 10.177], [7.768, 10.886, 6.049], [5.871, 9.626, 9.328], [3.22, 6.304, 7.188], [0.151, 1.216, 11.217], [3.974, 4.295, 4.649], [2.293, 3.01, 8.904]], "O": [[5.662, 5.315, 6.386], [6.569, 0.307, 8.284], [6.802, 9.039, 7.321], [10.221, 9.85, 2.261], [9.314, 8.433, 8.664], [6.162, 3.558, 0.766], [3.643, 8.764, 6.847], [1.275, 8.477, 9.107], [1.75, 5.523, 2.686], [7.24, 1.251, 11.056], [8.384, 3.679, 2.235], [4.461, 3.311, 10.06], [7.872, 0.904, 3.271], [9.288, 10.9, 10.168], [6.064, 3.532, 3.879], [3.633, 9.585, 10.024], [9.189, 0.929, 7.478], [7.976, 5.841, 3.481], [9.183, 9.003, 5.048], [7.467, 6.243, 8.688], [6.846, 1.84, 5.745], [11.021, 10.013, 7.373], [7.668, 3.097, 8.453], [1.434, 0.267, 5.764], [4.342, 8.455, 2.341], [10.943, 3.968, 1.525], [9.509, 2.332, 10.183], [0.497, 0.461, 9.0], [3.209, 6.732, 4.567], [5.849, 10.835, 4.609], [8.553, 4.721, 10.703], [6.861, 6.192, 0.902], [10.454, 6.708, 1.704], [4.86, 7.162, 8.774], [0.587, 10.184, 0.018], [0.502, 2.612, 7.062], [9.771, 4.477, 6.983], [10.336, 8.128, 10.912], [10.123, 0.63, 4.977], [4.124, 1.787, 5.038], [10.294, 5.971, 9.177], [1.108, 5.67, 6.266], [0.762, 8.248, 5.589], [5.089, 1.137, 1.929], [2.404, 5.835, 9.392], [4.622, 5.456, 2.505], [7.278, 8.286, 10.75], [9.888, 3.462, 4.357], [2.761, 10.919, 3.384], [6.102, 7.802, 5.037], [0.172, 3.651, 9.715], [3.466, 1.038, 8.159], [10.716, 5.838, 4.426], [3.241, 2.718, 2.682], [3.454, 3.926, 7.115], [2.293, 3.815, 0.525], [7.378, 8.641, 2.495], [9.523, 1.421, 1.294], [4.371, 6.973, 0.199], [5.793, 9.99, 0.513], [1.352, 8.246, 2.897], [8.212, 6.628, 6.066], [0.561, 1.609, 2.833], [1.573, 3.397, 4.509], [1.864, 7.463, 0.471], [2.869, 1.215, 0.045]]}}, "structure_relaxed_by_dft": {"cubic_cell_side_angstrom": 11.283, "positions_angstrom": {"Hf": [[8.194, 2.861, 0.382], [9.71, 1.736, 3.303], [9.773, 5.151, 2.744], [0.038, 4.038, 5.746], [5.898, 1.364, 3.819], [3.204, 6.803, 2.007], [7.836, 7.708, 4.262], [10.767, 9.589, 9.443], [6.44, 7.089, 7.077], [11.053, 0.721, 7.017], [1.42, 3.531, 2.336], [2.968, 7.638, 10.046], [0.049, 8.567, 1.252], [8.143, 1.104, 9.163], [8.689, 7.021, 10.096], [6.524, 4.792, 2.287], [2.341, 1.288, 4.239], [4.083, 2.608, 0.7], [9.548, 4.044, 8.952], [1.205, 6.78, 4.372], [6.039, 8.038, 1.091]], "La": [[0.028, 9.972, 4.337], [2.377, 10.24, 7.854], [8.052, 10.685, 1.156], [10.289, 7.301, 6.939], [5.21, 2.169, 7.455], [0.513, 5.485, 10.961], [4.195, 9.156, 4.659], [3.551, 10.594, 1.078], [7.689, 4.103, 5.798], [5.742, 5.185, 10.099], [7.76, 10.863, 6.011], [5.829, 9.637, 9.285], [3.189, 6.243, 7.182], [0.13, 1.168, 11.178], [3.953, 4.279, 4.62], [2.272, 2.901, 8.876]], "O": [[5.615, 5.283, 6.387], [6.562, 0.308, 8.22], [6.809, 9.019, 7.303], [10.186, 9.842, 2.24], [9.271, 8.378, 8.676], [6.135, 3.55, 0.743], [3.694, 8.678, 6.833], [1.265, 8.398, 9.059], [1.721, 5.494, 2.708], [7.206, 1.237, 11.004], [8.348, 3.661, 2.229], [4.453, 3.237, 9.999], [7.842, 0.873, 3.241], [9.302, 10.895, 10.133], [6.044, 3.526, 3.832], [3.59, 9.551, 9.975], [9.158, 0.966, 7.441], [7.936, 5.825, 3.467], [9.174, 8.957, 5.032], [7.417, 6.24, 8.692], [6.856, 1.864, 5.691], [10.954, 9.968, 7.364], [7.621, 3.104, 8.45], [1.435, 0.27, 5.746], [4.316, 8.429, 2.335], [10.891, 3.933, 1.508], [9.476, 2.332, 10.141], [0.554, 0.486, 8.94], [3.212, 6.709, 4.507], [5.814, 10.811, 4.617], [8.553, 4.72, 10.676], [6.883, 6.187, 0.832], [10.406, 6.679, 1.694], [4.85, 7.146, 8.765], [0.63, 10.124, 0.024], [0.472, 2.615, 7.038], [9.728, 4.484, 6.949], [10.285, 8.092, 10.891], [10.078, 0.633, 4.97], [4.128, 1.788, 5.004], [10.257, 5.959, 9.159], [1.102, 5.658, 6.24], [0.823, 8.256, 5.608], [5.059, 1.141, 1.902], [2.43, 5.788, 9.378], [4.618, 5.431, 2.473], [7.308, 8.378, 10.748], [9.859, 3.46, 4.327], [2.721, 10.86, 3.357], [6.063, 7.777, 5.038], [0.178, 3.628, 9.671], [3.493, 0.943, 8.106], [10.661, 5.844, 4.421], [3.224, 2.697, 2.681], [3.398, 3.874, 7.079], [2.33, 3.862, 0.545], [7.33, 8.602, 2.503], [9.48, 1.417, 1.283], [4.364, 6.94, 0.21], [5.716, 9.961, 0.517], [1.328, 8.217, 2.902], [8.155, 6.605, 6.068], [0.555, 1.591, 2.83], [1.558, 3.37, 4.494], [1.861, 7.441, 0.482], [2.798, 1.242, 0.047]]}}, "run_times": ["melt and quench on the learned potential PET-MAD-S 1.6 (with VASP's single points, to correct its pressure), 6 runs (103 atoms): 5,927 to 9,101 s each on 4 vCPUs (AMD EPYC).", "r²SCAN+rVV10 relaxation in VASP, 6 runs (103 atoms): 702 to 1,527 s each on 16 vCPUs (AMD EPYC, Intel Xeon).", "r²SCAN response to a field in VASP, 4 runs (103 atoms): 1,596 to 3,797 s each on 16 vCPUs (AMD EPYC, Intel Xeon).", "r²SCAN+rVV10 force constants in VASP, 4 runs (103 atoms): 1,064 to 2,229 s each on 16 vCPUs (AMD EPYC, Intel Xeon).", "r²SCAN+rVV10 elastic constants in VASP, 6 runs (103 atoms): 1,659 to 4,938 s each on 16 vCPUs (AMD EPYC, Intel Xeon).", "HSE06 levels in VASP, 4 runs (103 atoms): 371 to 652 s each on 16 vCPUs (AMD EPYC).", "r²SCAN optical spectrum in VASP, 4 runs (103 atoms): 1,037 to 1,834 s each on 16 vCPUs (AMD EPYC)."]}